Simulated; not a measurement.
{"formula": "BiAuS2", "space_group": "P1", "property": "effective masses", "method": {"name": "r²SCAN+rVV10 without spin–orbit coupling or phonons, as the bare bands' conductivity masses, averaged over each edge's carriers at 300 K", "program": "The DFT code and BoltzTraP2 26.3.1", "known_error": "Without spin–orbit coupling, masses in compounds of Tl, Pb, Bi, Po or At can be far off, and in our tests on two lead chalcogenides were about four times the measured ones or more."}, "notes": ["A carrier's mass is the harmonic mean over directions.", "The distance to the next band is the least at one k-point, among the states within 0.1 eV of the edge.", "Spin–orbit coupling on its heavy atoms can change the masses markedly.", "Coordinates of k are in the reciprocal axes of the conventional cell.", "The remaining notes are on the crystal's structure and ground state.", "The ground state's two gaps alone don't show whether spin–orbit coupling has inverted the bands.", "Without spin–orbit coupling, the gap in r²SCAN+rVV10 of a compound of Pb, Bi or Po can be far wider than the real one, as it is in PbTe and Bi₂Te₃.", "With spin–orbit coupling a gap in r²SCAN+rVV10 is usually too narrow, unless the bands are inverted, so it needn't be nearer the real one than the gap without."], "caution": "The crystal's structure or ground state is in some doubt; see the notes after the results.", "structure": {"cell": {"a": 4.075, "b": 6.488, "c": 8.155, "alpha": 81.27, "beta": 76.55, "gamma": 88.7}, "sites": [["Bi", "1a", 0, 0, 0], ["Bi", "1a", 0.2358, 0.8245, 0.4938], ["Au", "1a", 0.4454, 0.6381, 0.832], ["Au", "1a", 0.8789, 0.5238, 0.1476], ["S", "1a", 0.399, 0.0976, 0.2182], ["S", "1a", 0.6474, 0.9846, 0.7462], ["S", "1a", 0.7786, 0.5762, 0.4246], ["S", "1a", 0.9816, 0.4106, 0.8818]], "relaxed_in": "r²SCAN+rVV10", "starting_structure": "a calculated one from the Alexandria database"}, "values": {"electron_mass_mₑ": 0.4, "electron_masses_by_direction_mₑ": {"at 16° from a": 0.2, "at 18° from c": 0.61, "at 23° from the normal to the ac plane": 1.1}, "electron_density_of_states_mass_mₑ": 0.82, "effective_density_of_conduction_states_at_300_K_per_cm3": 1.9e+19, "conduction_bottom_at": "zone-boundary point k = (0, 0, 0.5)", "distance_to_the_next_conduction_band_eV": 0.39, "hole_mass_mₑ": 0.79, "hole_masses_by_direction_mₑ": {"at 17° from [1−10]": 0.34, "at 12° from [110]": 2.3, "at 9° from the normal to the ab plane": 2.5}, "hole_density_of_states_mass_mₑ": 1.9, "effective_density_of_valence_states_at_300_K_per_cm3": 6.6e+19, "valence_top_at": "near k = (0.06, 0.13, 0.26)", "distance_to_the_next_valence_band_eV": 0.46}, "ground_state": {"method": "r²SCAN+rVV10", "program": "dft", "energy_above_hull_meV_per_atom": 99, "magnetic_order": "none"}, "notes_on_the_results": {"notes": ["The remaining notes are on the crystal's structure and ground state.", "Another structure of this formula, one built by analogy with a form of AgBiS₂, in space group P3_221, lies 43 meV per atom below the crystal."]}, "run_times": {"this_property": ["r²SCAN+rVV10 single point with band energies, 5 runs (8 atoms, 54 k-points): from 12 s (bands at 141 k-points) to 25 s (bands at 320 k-points) on 16 vCPUs (Intel Xeon), summing to 97 s.", "r²SCAN+rVV10 single point with band energies (8 atoms, 54 k-points, bands at 1 k-point): 7 s on 4 vCPUs (AMD EPYC).", "BoltzTraP2, band interpolation and Boltzmann transport (8 atoms, 3 bands, 646 irreducible k-points): 10 s on 4 vCPUs (AMD EPYC).", "Together these used 27 vCPU-minutes."]}}